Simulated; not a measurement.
{"formula": "Hg2NpBr4", "space_group": "P-1", "property": "Bader charges", "method": {"name": "r²SCAN+U (U = 1 eV on Np), with Bader's analysis of the density", "program": "our DFT code", "known_error": "In our tests on over 100 crystals, our DFT code's and VASP's mean charges of an element differed by 0.01 e in the median, and by about 0.3 e at most, in perchlorates, where our DFT code's match a calculation with all the electrons."}, "notes": ["Sites are numbered by element in the order of the structure's list, and are given only where an element's atoms differ by 0.05 e or more.", "A Bader charge is not an oxidation state: in a salt it's usually smaller, and in an alloy it also counts how the atoms share the space.", "Our own script averages the atoms' charges, and gives any maximum of the density on a bond between two like atoms of a non-metal or metalloid to those atoms.", "The values leave out spin–orbit coupling.", "The remaining notes are on the crystal's structure and ground state.", "The ground state's moments on neptunium are the spins alone, without the orbital moments that spin–orbit coupling brings. The real moments on neptunium, and their order, may be quite different, or they may vanish.", "With spin–orbit coupling a gap in r²SCAN+U is usually too narrow, so it needn't be nearer the real one than the gap without.", "r²SCAN+U can choose the wrong magnetic order, or give one to a crystal that really has none."], "caution": "The crystal's structure or ground state is in some doubt; see the notes after the results.", "structure": {"cell": {"a": 7.353, "b": 9.295, "c": 8.408, "alpha": 104.11, "beta": 61.87, "gamma": 86.57}, "sites": [["Hg", "2i", 0.2196, 0.1121, -0.0938], ["Hg", "2i", 0.0836, 0.9705, 1.1925], ["Np", "2i", 0.3407, 0.5493, 0.3328], ["Br", "2i", 0.118, 0.3065, 0.455], ["Br", "2i", 0.2539, 0.4577, 0.0181], ["Br", "2i", 0.3241, 0.6722, 0.6962], ["Br", "2i", 0.3267, 0.8781, 0.3535]], "relaxed_in": "r²SCAN+U (U = 1 eV on Np)", "starting_structure": "a calculated one from the Alexandria database"}, "values": {"mean_charges_e": {"Hg": 0.29, "Np": 2.0, "Br": -0.64}, "charges_of_unlike_sites_e": {"Br1": -0.68, "Br2": -0.66, "Br3": -0.68, "Br4": -0.56}, "mean_basin_volumes_Å3": {"Hg": 32.3, "Np": 22.1, "Br": 37.2}}, "ground_state": {"method": "r²SCAN+U", "program": "our DFT code", "energy_above_hull_meV_per_atom": 52, "magnetic_order": "ferromagnetic", "kind_of_order_is_decided_in_this_method": false}, "notes_on_the_results": {"notes": ["The basins leave out 2% of the cell, where the density is under 0.001 electrons per bohr³.", "The remaining notes are on the crystal's structure and ground state.", "The crystal's relaxation moved far from the starting structure.", "The magnetic order is undecided, since the lowest states are too close to rank with confidence.", "The gap depends on the order: in r²SCAN+U and on the same k-points, another state, with opposed spins and no net moment, has a gap that is 0.07 eV wider."]}, "run_times": {"this_property": ["Our DFT code, r²SCAN+U single point with Bader charges (14 atoms, 100 k-points, spin-polarised): 50 s on 16 vCPUs (AMD EPYC)."]}}